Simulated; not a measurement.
{"subject": "A step of wet etching: the Si–O bond of Si(OH)₃–OC(O)CH₃, attacked in water by HF with H₃O⁺, with 3 further water molecules", "context": "The cluster is a free molecule that stands for one site of deposited SiO₂, with no lattice to hold it. The etchant is met in acidified HF. Clusters and etchants are crossed systematically, so this needn't be a workable etch, and one step's rate isn't a film's etch rate.", "cluster_smiles": "CC(=O)[O:2][Si:1](O)(O)O", "etchant_smiles": "[FH:3].[OH3+]", "numbered_atoms": "1 is the centre, 2 leaves it, and 3 or an atom like it attacks. Protons on N, O, S and halogens are free to move, so the names are of the starting forms.", "total_charge": 1, "method": {"search": "A learned potential (OrbMol-v2), with a correction for the solvent that we fitted to DFT, searched at random for the complexes, intermediates and saddles, with protons passing directly or by way of the other molecules. It kept only paths on which the named etchant breaks the named bond, though a water may bind the centre too, and which leave the cluster's other bonds whole. So an attack by another of the molecules, on another bond or on a capping group may be faster. Most of that search ran on a quicker network that we taught to copy the potential, which then refined the lowest. All structures are closed shells, so no path by way of radicals, or of the solid's own electrons and holes, was searched.", "structures_and_vibrations": "B3LYP-D4 in PySCF, in a C-PCM continuum of water with SMD's radii (but at least 2 Å for metals), then converged the lowest candidates, followed each saddle downhill to both its ends by relaxations in short steps, and gave the vibrations, by differences of its forces. Its basis is def2-SVP on H to F, and def2-TZVP on heavier atoms without the main groups' f functions, with diffuse functions on N, chalcogens and halogens. Every structure, vibration and energy here is from DFT or beyond. ", "energies": "Final energies are single points by PySCF, in the def2-TZVPD basis with density fitting, in SMD's continuum of water at 25 °C, with SMD18's radii for Br and I and at least 2 Å for each metal. Elements past Kr have def2's scalar-relativistic core potentials, and there is no other relativity, no spin–orbit coupling and no counterpoise correction. The second continuum is C-PCM, with 1.2 times the van der Waals radii (1.32 Å for H, and at least 2.4 Å for metals) and no surface tensions. The values in a vacuum are on the same structures. There most ions with two or more negative charges don't bind their last electrons, which only the basis holds in. CCSD(T) is a composite estimate of its basis limit in a vacuum, with ωB97M-V's solvation energy added: Hartree–Fock in quadruple zeta, MP2's correlation extrapolated from triple and quadruple zeta (both by PySCF), and Psi4's DLPNO-CCSD(T) less its local MP2 in triple zeta, with its normal cut-offs, but for a tight one on pairs and looser ones on triples. The bases are jun-cc-pV(n+d)Z for H, B to F and Al to Cl, cc-pwCVnZ for the d block, and aug-cc-pwCVnZ less its highest diffuse shell for the heavier p block, with core potentials from Cu on. The d block's outer cores and the heavier p block's d shells are correlated, and other cores are frozen. On 14 small reactions of ours, the local approximation was 0.014 eV (0.6% of their mean size) from canonical CCSD(T) on average, and at most 0.04 eV (3%), and bound every complex a little too weakly.", "charges_and_bond_orders": "Charges, Wiberg's bond orders (both in intrinsic atomic orbitals) and frontier levels are ωB97M-V's in SMD. Atoms are numbered by their lines in that point's own structure, and angles are in degrees.", "free_energies": "A free energy adds to each method's energy the zero-point and thermal terms of a rigid rotor and harmonic oscillator, with Grimme's free-rotor entropy for soft modes, at 1 mol/L. Each state is the lowest arrangement that was found for it, with no symmetry number or entropy of conformers, so values are for one bond. Changes of conformer and of hydrogen bonds, the moves of protons away from an intermediate's centre or within the reactants' and products' complexes, and a metal's uptake of water are all taken to be fast.", "barriers_and_rates": "The barrier is the largest rise in free energy along the path, from the separate reactants, their complex, or any intermediate that is reached before that rise's top. B3LYP-D4, with estimated thermal terms, judges which minima off the path are so reached. But where such a minimum seemed deep enough to raise the barrier, and its way in lay within about 30 kJ/mol of that top, ωB97M-V at 25 °C settles it for all methods. Every method's barrier is along the path that is lowest by ωB97M-V, which needn't be its own lowest. Rates are Eyring's, with no tunnelling or recrossing. The continuum is that of pure water at 25 °C at every temperature, which is a rough stand-in for a hot or concentrated bath, and its own entropy is counted in the energy. Bringing molecules together costs a gas's entropy here, so a barrier from the separate reactants probably grows too fast with temperature, by roughly 15 kJ/mol in 100 K, and these rates give no reliable activation energy."}, "known_errors": "These calculations missed their check against measurements, in every method. On 31 measured rates of molecules in water, ωB97M-V's barriers are 13 kJ/mol (17%) off on average, which is over a hundredfold in rate. It orders 49 of 53 clearly different pairs of molecules' rates rightly, but its differences are about as far off as the measured ones are large. Against 19 etch rates of Si, Ge and their compounds, each taken as one site's barrier, it's 27 kJ/mol (30%) off, and orders only 16 of 21 clear pairs rightly, so it doesn't predict selectivities. Its 22 activation energies are 30 kJ/mol (51%) too low on average. No molecule tested an oxidation, fluoride's attack on Si, or any bond of Si or Ge but Si–O, and nothing tested HfO₂, ZrO₂, a low-k film or any III–V compound but AlN. For Si–O bonds, ωB97M-V's barriers are 13 kJ/mol (19%) too high on average for four methylsiloxanes with H₃O⁺ and OH⁻, but 30 (30%) too low against six etch rates of silica. In our own tests, three new searches in place of the one, with an earlier and less thorough way of following them up, moved 102 barriers by 4 kJ/mol (6%) on average, 13 of them by over 10, and by at most 26. Converging and vibrating the structures again in a triple-zeta basis on every atom moved 21 smaller cases' barriers by 1.2 kJ/mol (1.4%) on average, and by at most 4. The forces leave out the grid's response. Adding it, on a finer grid, moved 34 structures' free energies by 0.3 kJ/mol on average (0.4% of a typical barrier), and by at most 3.", "separate_reactants": {"about": "The zero of every level is the cluster alone at 1 mol/L, and the etchant together with its waters at 1 mol/L, each in the continuum. That leaves out the coming together of HF and H₃O⁺ from a dilute bath, whose free energy is +21 kJ/mol by ωB97M-V at 1 mol/L, from three waters round each.", "cluster": {"centre": "Si5", "centre's_charge": 1.97, "centre's_neighbours": [{"atoms": "Si5–O4", "group": "O(C), which leaves", "length_ang": 1.675, "bond_order": 0.62, "charge": -0.71, "hydrogen_bonds_accepted": 0}, {"atoms": "Si5–O6", "group": "OH", "length_ang": 1.623, "bond_order": 0.77, "charge": -0.91, "hydrogen_bonds_accepted": 0, "angle_from_the_leaving_atom": 105}, {"atoms": "Si5–O7", "group": "OH", "length_ang": 1.622, "bond_order": 0.77, "charge": -0.91, "hydrogen_bonds_accepted": 0, "angle_from_the_leaving_atom": 107}, {"atoms": "Si5–O8", "group": "OH", "length_ang": 1.627, "bond_order": 0.77, "charge": -0.91, "hydrogen_bonds_accepted": 0, "angle_from_the_leaving_atom": 111}], "highest_filled_eV": -10.875, "lowest_empty_eV": 0.649}, "etchant_with_its_waters": {"molecules": "HF + H₃O⁺ + 3 H₂O", "highest_filled_eV": -12.274, "imaginary_modes_counted_as_real_per_cm": ["30i"]}}, "mechanism": "associative: the centre takes a new group, and the bond breaks afterwards", "lowest_path_found": [{"point": "the reactants' complex", "molecules": "SiC₂H₆O₅ + HF + H₃O⁺ + 3 H₂O", "free_energy_at_25_C_kJ_per_mol": {"ωB97M-V": 23.3, "PBE0-D3(BJ)": 18.2, "r²SCAN-D4": 19.8, "LC-ωPBE-D3(BJ)": 25.0, "ωB97M-V in C-PCM": 23.0}, "energy_without_thermal_terms_by_ωB97M-V_kJ_per_mol": -44.1, "centre": "Si5", "centre's_charge": 1.97, "centre's_neighbours": [{"atoms": "Si5–O4", "group": "O(C), which leaves", "length_ang": 1.671, "bond_order": 0.62, "charge": -0.68, "hydrogen_bonds_accepted": 0}, {"atoms": "Si5–O6", "group": "OH", "length_ang": 1.631, "bond_order": 0.74, "charge": -0.88, "hydrogen_bonds_accepted": 1, "angle_from_the_leaving_atom": 98}, {"atoms": "Si5–O7", "group": "OH", "length_ang": 1.611, "bond_order": 0.81, "charge": -0.93, "hydrogen_bonds_accepted": 0, "angle_from_the_leaving_atom": 110}, {"atoms": "Si5–O8", "group": "OH", "length_ang": 1.619, "bond_order": 0.78, "charge": -0.9, "hydrogen_bonds_accepted": 0, "angle_from_the_leaving_atom": 112}]}, {"point": "saddle 1", "what": "Between the two ends of its descents, Si5–F9 forms and H27 moves from F9 to O12.", "unstable_mode_per_cm": "224i", "that_mode_mostly_changes": ["Si5–F9", "F9–H27", "O12–H27"], "free_energy_at_25_C_kJ_per_mol": {"ωB97M-V": 47.5, "PBE0-D3(BJ)": 48.4, "r²SCAN-D4": 44.0, "LC-ωPBE-D3(BJ)": 52.2, "ωB97M-V in C-PCM": 51.9}, "energy_without_thermal_terms_by_ωB97M-V_kJ_per_mol": -24.3, "centre": "Si5", "centre's_charge": 1.93, "centre's_neighbours": [{"atoms": "Si5–O4", "group": "O(C), which leaves", "length_ang": 1.712, "bond_order": 0.58, "charge": -0.68, "hydrogen_bonds_accepted": 0}, {"atoms": "Si5–O6", "group": "OH", "length_ang": 1.654, "bond_order": 0.7, "charge": -0.88, "hydrogen_bonds_accepted": 1, "angle_from_the_leaving_atom": 102}, {"atoms": "Si5–O7", "group": "OH", "length_ang": 1.641, "bond_order": 0.74, "charge": -0.88, "hydrogen_bonds_accepted": 1, "angle_from_the_leaving_atom": 97}, {"atoms": "Si5–O8", "group": "OH", "length_ang": 1.63, "bond_order": 0.78, "charge": -0.9, "hydrogen_bonds_accepted": 0, "angle_from_the_leaving_atom": 98}, {"atoms": "Si5–F9", "group": "F", "length_ang": 2.258, "bond_order": 0.18, "charge": -0.59, "hydrogen_bonds_accepted": 1, "angle_from_the_leaving_atom": 176}], "other_changing_bonds": [{"atoms": "F9–H27", "length_ang": 1.171, "bond_order": 0.38}, {"atoms": "O12–H27", "length_ang": 1.176, "bond_order": 0.45}]}, {"point": "intermediate 1", "what": "an adduct", "molecules": "SiC₂H₇O₅F + H₃O⁺ + 3 H₂O", "free_energy_at_25_C_kJ_per_mol": {"ωB97M-V": 6.6, "PBE0-D3(BJ)": 12.7, "r²SCAN-D4": 6.5, "LC-ωPBE-D3(BJ)": 14.1, "ωB97M-V in C-PCM": 8.2}, "energy_without_thermal_terms_by_ωB97M-V_kJ_per_mol": -81.0, "centre": "Si5", "centre's_charge": 1.93, "centre's_neighbours": [{"atoms": "Si5–O4", "group": "O(C), which leaves", "length_ang": 1.885, "bond_order": 0.39, "charge": -0.56, "hydrogen_bonds_accepted": 0}, {"atoms": "Si5–O6", "group": "OH", "length_ang": 1.651, "bond_order": 0.74, "charge": -0.91, "hydrogen_bonds_accepted": 0, "angle_from_the_leaving_atom": 87}, {"atoms": "Si5–O7", "group": "OH", "length_ang": 1.688, "bond_order": 0.65, "charge": -0.85, "hydrogen_bonds_accepted": 2, "angle_from_the_leaving_atom": 83}, {"atoms": "Si5–O8", "group": "OH", "length_ang": 1.667, "bond_order": 0.7, "charge": -0.88, "hydrogen_bonds_accepted": 1, "angle_from_the_leaving_atom": 87}, {"atoms": "Si5–F9", "group": "F", "length_ang": 1.686, "bond_order": 0.53, "charge": -0.63, "hydrogen_bonds_accepted": 0, "angle_from_the_leaving_atom": 176}]}, {"point": "saddle 2", "what": "Between the two ends of its descents, Si5–O4 breaks.", "unstable_mode_per_cm": "116i", "that_mode_mostly_changes": ["O4–Si5"], "free_energy_at_25_C_kJ_per_mol": {"ωB97M-V": 5.7, "PBE0-D3(BJ)": 9.9, "r²SCAN-D4": 6.7, "LC-ωPBE-D3(BJ)": 12.1, "ωB97M-V in C-PCM": 2.0}, "energy_without_thermal_terms_by_ωB97M-V_kJ_per_mol": -65.2, "note": "By ωB97M-V, with the thermal terms, it lies under a neighbouring minimum, and so is no barrier from that side.", "centre": "Si5", "centre's_charge": 1.95, "centre's_neighbours": [{"atoms": "Si5–O4", "group": "O(C), which leaves", "length_ang": 2.191, "bond_order": 0.25, "charge": -0.57, "hydrogen_bonds_accepted": 0}, {"atoms": "Si5–O6", "group": "OH", "length_ang": 1.64, "bond_order": 0.75, "charge": -0.91, "hydrogen_bonds_accepted": 0, "angle_from_the_leaving_atom": 80}, {"atoms": "Si5–O7", "group": "OH", "length_ang": 1.642, "bond_order": 0.73, "charge": -0.89, "hydrogen_bonds_accepted": 1, "angle_from_the_leaving_atom": 85}, {"atoms": "Si5–O8", "group": "OH", "length_ang": 1.66, "bond_order": 0.69, "charge": -0.86, "hydrogen_bonds_accepted": 1, "angle_from_the_leaving_atom": 82}, {"atoms": "Si5–F9", "group": "F", "length_ang": 1.649, "bond_order": 0.56, "charge": -0.62, "hydrogen_bonds_accepted": 0, "angle_from_the_leaving_atom": 176}], "other_imaginary_modes_counted_as_real_per_cm": ["63i", "42i"]}, {"point": "the products' complex", "molecules": "SiH₃O₃F + C₂H₄O₂ + H₃O⁺ + 3 H₂O", "free_energy_at_25_C_kJ_per_mol": {"ωB97M-V": -14.2, "PBE0-D3(BJ)": -17.2, "r²SCAN-D4": -16.8, "LC-ωPBE-D3(BJ)": -7.3, "ωB97M-V in C-PCM": -11.3}, "energy_without_thermal_terms_by_ωB97M-V_kJ_per_mol": -92.7, "centre": "Si5", "centre's_charge": 2.02, "centre's_neighbours": [{"atoms": "Si5–O4", "group": "OH(C), which leaves", "length_ang": 4.42, "bond_order": 0, "charge": -0.53, "hydrogen_bonds_accepted": 1}, {"atoms": "Si5–O6", "group": "OH", "length_ang": 1.644, "bond_order": 0.71, "charge": -0.88, "hydrogen_bonds_accepted": 1}, {"atoms": "Si5–O7", "group": "OH", "length_ang": 1.613, "bond_order": 0.8, "charge": -0.92, "hydrogen_bonds_accepted": 0}, {"atoms": "Si5–O8", "group": "OH", "length_ang": 1.619, "bond_order": 0.78, "charge": -0.92, "hydrogen_bonds_accepted": 1}, {"atoms": "Si5–F9", "group": "F", "length_ang": 1.603, "bond_order": 0.63, "charge": -0.58, "hydrogen_bonds_accepted": 0}]}], "barrier": {"at_25_C_kJ_per_mol": {"ωB97M-V": 47.5, "PBE0-D3(BJ)": 48.4, "r²SCAN-D4": 44.0, "LC-ωPBE-D3(BJ)": 52.2, "ωB97M-V in C-PCM": 51.9}, "range_over_the_methods_kJ_per_mol": 8.2, "that_range_as_percent_of_ωB97M-V's_barrier": 17, "by_ωB97M-V_it_runs": "from the separate reactants to saddle 1", "its_parts_by_ωB97M-V_kJ_per_mol": {"energy_in_a_vacuum": -52.3, "the_continuum": 28.0, "zero_point_energy": 15.0, "thermal_enthalpy": -2.5, "minus_T_times_entropy": 59.4}, "the_same_rise_by_the_structures'_B3LYP-D4_kJ_per_mol": 48.3}, "rates": [{"celsius": 25, "barrier_by_ωB97M-V_kJ_per_mol": 47.5, "log10_of_the_rate_per_second_with_1_mol_per_L_of_etchant_with_its_parts_together": {"ωB97M-V": 4.5, "PBE0-D3(BJ)": 4.3, "r²SCAN-D4": 5.1, "LC-ωPBE-D3(BJ)": 3.6, "ωB97M-V in C-PCM": 3.7}}, {"celsius": 80, "barrier_by_ωB97M-V_kJ_per_mol": 58.9, "log10_of_the_rate_per_second_with_1_mol_per_L_of_etchant_with_its_parts_together": {"ωB97M-V": 4.2, "PBE0-D3(BJ)": 4.0, "r²SCAN-D4": 4.7, "LC-ωPBE-D3(BJ)": 3.5, "ωB97M-V in C-PCM": 3.5}}], "net_reaction": {"about": "That bond's reaction with the neutral reagent, between separate molecules in the continuum with no explicit water, each at 1 mol/L but for water, which is pure. Against eight measured equilibria, ωB97M-V's net reactions are 28 kJ/mol (109%) too favourable for the four in which HF replaces a borate's OH, and 6 (47%) off on average for the rest. Against the NBS tables (Wagman et al., J. Phys. Chem. Ref. Data 11, Suppl. 2, 1982), ωB97M-V in SMD hydrates a lone HF 14 kJ/mol (43%) too weakly, and a water 4 kJ/mol (16%) too strongly, which by itself makes the side with HF too high.", "smiles": "CC(=O)O[Si](O)(O)O + F >> CC(=O)O + O[Si](O)(O)F", "free_energy_at_25_C_kJ_per_mol": {"ωB97M-V": -57.5, "PBE0-D3(BJ)": -57.8, "r²SCAN-D4": -60.9, "LC-ωPBE-D3(BJ)": -57.1, "CCSD(T)": -57.7, "ωB97M-V in C-PCM": -55.1}, "energy_without_thermal_terms_by_ωB97M-V_kJ_per_mol": -50.1}, "other_saddles_or_held_points": {"about": "These are the structures' own B3LYP-D4 energies, with no thermal terms, above the reactants' complex. None is on the paths above.", "list": [{"between": ["intermediate 1", "an adduct"], "is_a_saddle": true, "energy_kJ_per_mol": 2.8, "changing_bonds_ang": ["O–H 1.22", "O–H 1.20"]}, {"between": ["the products' complex", "an adduct"], "is_a_saddle": true, "energy_kJ_per_mol": 10.9, "changing_bonds_ang": ["O–H 1.27", "O–Si 1.89", "O–H 1.14"]}, {"between": ["an adduct", "an adduct"], "is_a_saddle": true, "energy_kJ_per_mol": 24.9, "changing_bonds_ang": ["O–H 1.26", "O–H 1.15"]}, {"between": ["the reactants' complex", "an adduct"], "is_a_saddle": true, "energy_kJ_per_mol": 53.1, "changing_bonds_ang": ["Si–F 2.23", "O–H 1.44", "F–H 1.13", "O–H 1.22", "O–H 1.06"]}]}, "starts_in_the_search": 8742, "series": ["Si(OH)₃ bound to a precursor's leftover group, in which what changes is the group that leaves", "Si(OH)₃–OC(O)CH₃ with each etchant"], "structures_ang": {"the separate cluster": ["C -2.534 -0.307 -0.201", "C -1.200 0.358 -0.082", "O -1.012 1.557 0.022", "O -0.172 -0.512 -0.095", "Si 1.450 -0.107 0.027", "O 1.809 0.582 -1.398", "O 2.284 -1.489 0.184", "O 1.727 0.811 1.341", "H -3.338 0.437 -0.191", "H -2.565 -0.892 -1.133", "H -2.659 -1.015 0.633", "H 2.705 0.912 -1.568", "H 2.269 -1.978 1.021", "H 1.236 1.642 1.439"], "the reactants' complex": ["C 2.337 -2.056 1.109", "C 1.803 -0.699 0.782", "O 2.441 0.158 0.180", "O 0.567 -0.404 1.172", "Si -0.726 -1.230 1.834", "O -1.707 0.046 2.101", "O -1.268 -2.337 0.797", "O -0.355 -1.926 3.248", "F -1.762 -1.582 -1.664", "O -1.332 2.102 0.299", "O 1.091 2.231 -0.608", "O -1.771 0.757 -2.055", "O 0.606 1.707 -3.119", "H 2.329 -2.198 2.201", "H 3.355 -2.170 0.722", "H 1.680 -2.824 0.669", "H -2.583 -0.081 2.498", "H -1.463 -2.078 -0.141", "H -0.036 -2.841 3.283", "H -1.727 1.249 -1.197", "H -1.518 1.472 1.033", "H 0.165 2.203 -0.178", "H -1.785 2.932 0.517", "H 0.954 2.070 -1.600", "H 1.629 1.440 -0.254", "H -0.956 1.031 -2.539", "H -1.752 -0.525 -1.832", "H 0.553 2.466 -3.724", "H 1.229 1.086 -3.533"], "saddle 1": ["C 3.512 -2.391 1.573", "C 2.161 -1.751 1.502", "O 1.654 -1.114 2.424", "O 1.546 -1.926 0.339", "Si -0.023 -1.461 -0.164", "O -0.388 -0.266 0.918", "O 0.408 -0.945 -1.662", "O -0.751 -2.909 0.016", "F -2.061 -0.917 -0.969", "O -2.401 3.075 -0.770", "O -0.097 2.221 0.143", "O -3.434 0.728 -0.012", "O 1.505 1.651 -1.738", "H 3.980 -2.204 2.546", "H 4.142 -1.993 0.762", "H 3.406 -3.474 1.402", "H 0.198 -0.346 1.712", "H -0.339 -0.758 -2.254", "H -1.691 -2.936 -0.223", "H -3.371 0.692 0.958", "H -2.446 3.240 -1.728", "H -0.295 1.290 0.486", "H -2.755 3.875 -0.347", "H -0.954 2.599 -0.235", "H 0.582 2.083 -0.632", "H -3.104 1.631 -0.286", "H -2.730 -0.094 -0.473", "H 1.306 0.691 -1.803", "H 2.440 1.709 -1.484"], "intermediate 1": ["C 2.021 -1.928 0.911", "C 0.639 -1.392 0.789", "O -0.331 -2.191 1.096", "O 0.365 -0.221 0.437", "Si 1.303 1.295 -0.176", "O 2.082 1.304 1.280", "O -0.252 1.944 -0.292", "O 1.809 0.344 -1.448", "F 2.043 2.695 -0.755", "O -2.570 -0.886 0.823", "O -0.230 -1.129 -2.590", "O -1.989 0.276 -1.437", "O -2.039 1.489 1.899", "H 2.639 -1.575 0.077", "H 2.452 -1.526 1.843", "H 2.009 -3.023 0.962", "H -1.238 -1.727 1.010", "H -1.329 -0.340 -1.964", "H 2.372 0.795 -2.095", "H 2.714 2.029 1.397", "H -2.468 -0.047 1.361", "H -1.546 1.481 2.733", "H -3.426 -1.282 1.051", "H 0.586 -0.666 -2.279", "H -0.226 -1.052 -3.557", "H -1.405 0.993 -1.037", "H -2.324 -0.254 -0.640", "H -0.280 2.859 -0.614", "H -1.380 1.735 1.215"], "saddle 2": ["C 1.681 -4.412 0.342", "C 0.893 -3.226 -0.105", "O 0.903 -2.987 -1.392", "O 0.249 -2.519 0.690", "Si -0.987 -0.739 0.371", "O -2.097 -1.722 1.071", "O -0.643 -0.975 -1.217", "O 0.180 -0.046 1.326", "F -1.880 0.641 0.244", "O 0.695 2.488 1.145", "O 0.739 3.027 -1.407", "O -1.295 3.736 2.161", "O -0.804 1.125 -2.782", "H 1.145 -5.321 0.021", "H 1.785 -4.416 1.433", "H 2.665 -4.416 -0.147", "H -2.960 -1.311 1.235", "H 0.318 -2.173 -1.554", "H 0.920 -0.605 1.608", "H 1.651 3.040 -1.743", "H -0.103 2.985 1.564", "H 0.720 2.711 0.154", "H 0.517 1.493 1.232", "H -0.245 1.817 -2.361", "H 0.396 3.921 -1.579", "H -1.197 3.882 3.117", "H -2.111 3.216 2.069", "H -0.409 0.973 -3.655", "H -0.727 -0.186 -1.841"], "the products' complex": ["C 2.491 1.889 -1.691", "C 2.048 1.006 -0.566", "O 2.499 -0.120 -0.364", "O 1.117 1.553 0.202", "Si -0.048 -2.706 0.005", "O -0.459 -1.769 -1.282", "O -1.366 -2.962 0.898", "O 1.174 -2.063 0.850", "F 0.390 -4.154 -0.528", "O -2.327 -0.515 1.702", "O -2.334 0.114 -0.801", "O 0.252 0.182 2.288", "O -1.291 2.405 -0.997", "H 2.922 2.814 -1.277", "H 1.616 2.176 -2.294", "H 3.230 1.374 -2.316", "H 0.228 -1.445 -1.888", "H 0.842 0.982 0.989", "H 1.728 -1.345 0.429", "H -1.912 1.063 -0.921", "H -3.047 -0.325 2.323", "H -1.659 -0.559 -1.100", "H -1.497 -0.136 2.085", "H -1.165 2.697 -1.915", "H -2.441 -0.049 0.201", "H 0.639 -0.709 2.163", "H 0.575 0.501 3.146", "H -0.389 2.278 -0.633", "H -1.816 -2.176 1.292"]}, "run_times": ["search by a learned potential (OrbMol-v2) plus a model of solvation (29 atoms): 789 s on 32 vCPUs (AMD EPYC).", "convergence of saddles, with the descents to their ends, by B3LYP-D4 in C-PCM water, in PySCF, 7 runs (29 atoms): 559 to 1,746 s each on 8 vCPUs (AMD EPYC, Intel Xeon).", "relaxation of the lowest candidates by B3LYP-D4 in C-PCM water, in PySCF, 3 runs (29 atoms): 457 to 518 s each on 8 vCPUs (AMD EPYC).", "vibrations by B3LYP-D4 in C-PCM water, in PySCF, 5 runs (29 atoms): 505 to 719 s each on 32 vCPUs (AMD EPYC, Intel Xeon).", "def2-TZVPD single points in PySCF, in four functionals in SMD water, and in ωB97M-V also in C-PCM and a vacuum, 6 runs (29 atoms): 543 to 691 s each on 8 vCPUs (AMD EPYC, Intel Xeon).", "search by a learned potential (OrbMol-v2) plus a model of solvation, 2 runs (14 to 15 atoms): 91 to 392 s each on 16 vCPUs (AMD EPYC).", "relaxation of the lowest candidates by B3LYP-D4 in C-PCM water, in PySCF, 5 runs (2 to 15 atoms): 12 to 165 s each on 4 vCPUs (AMD EPYC, Intel Xeon).", "vibrations by B3LYP-D4 in C-PCM water, in PySCF (14 atoms): 160 s on 16 vCPUs (AMD EPYC).", "vibrations by B3LYP-D4 in C-PCM water, in PySCF, 4 runs (2 to 15 atoms): 7 to 311 s each on 4 vCPUs (AMD EPYC).", "search by a learned potential (OrbMol-v2) plus a model of solvation, 3 runs (2 to 8 atoms): 11 to 142 s each on 4 vCPUs (AMD EPYC).", "def2-TZVPD single points in PySCF, in four functionals in SMD water, and in ωB97M-V also in C-PCM and a vacuum, 5 runs (2 to 15 atoms): 11 to 193 s each on 4 vCPUs (AMD EPYC, Intel Xeon)."]}